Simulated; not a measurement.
{"formula": "Y3In3PaSe8", "space_group": "R-3m", "property": "electric field gradients and quadrupole couplings", "method": {"name": "r²SCAN+rVV10", "program": "dft", "known_error": "In our tests on 74 crystals, none a known magnet or with a U, 83 quadrupole couplings lay typically 10% from the measured ones, but small ones can be far off, and in four salts with nearly degenerate d orbitals Fe's Mössbauer splittings were mostly 1.6 to 3 times too large."}, "notes": ["The gradients are for atoms at rest. Vzz is the tensor's principal value of largest size. A coupling is the size of eQVzz/h, for the isotope's tabulated quadrupole moment Q (Stone, IAEA, INDC(NDS)-0833, 2021). A site's number counts its element's sites in the structure's order.", "Spin–orbit coupling is left out, which can move the gradients at and beside In and Pa. In our tests it moved some heavy elements' by next to nothing, and Bi's in Bi₂Se₃ by over half.", "The gradients are those of the magnetic state, whose order, uneven filling of the orbitals or slight distortion can give a site a gradient or an asymmetry that the structure's symmetry forbids. Where it makes a site's atoms differ, the largest is given. An NQR line leaves out the hyperfine field of that order, which would split it.", "The remaining notes are on the crystal's structure and ground state.", "Few compounds of Pa have been made, so a missing competing phase is likelier than usual.", "A partly filled 5f shell has several states in r²SCAN, and a calculation can end in one that is up to 0.1 eV per atom above the lowest, with another gap and another ranking of the magnetic orders.", "r²SCAN puts the filled 5f levels of protactinium too high and the empty ones too low, so the real gap may be much wider than r²SCAN's.", "With spin–orbit coupling a gap in r²SCAN+rVV10 is usually too narrow, so it needn't be nearer the real one than the gap without.", "r²SCAN+rVV10 can choose the wrong magnetic order, or give one to a crystal that really has none."], "caution": "The crystal's structure or ground state is in some doubt; see the notes after the results.", "values": {"sites": {"Y": {"Vzz_1e21_V_per_m2": 1.1, "asymmetry": 0.03}, "In": {"Vzz_1e21_V_per_m2": -2.12, "asymmetry": 0.09, "Vzz_axis": "along c", "isotope": "115In", "quadrupole_coupling_size_MHz": 39.6, "highest_NQR_line_MHz": 6.6}, "Pa": {"Vzz_1e21_V_per_m2": null}, "Se1": {"Vzz_1e21_V_per_m2": 3.12, "asymmetry": 0.0}, "Se2": {"Vzz_1e21_V_per_m2": -6.62, "asymmetry": 0.5}}}, "structure": {"cell": {"a": 8.239, "c": 22.971}, "sites": [["Y", "9d", 0.5, 0, 0.5], ["In", "9e", 0.5, 0, 0], ["Pa", "3b", 0, 0, 0.5], ["Se", "6c", 0, 0, 0.2362], ["Se", "18h", 0.1664, 0.8336, 0.57]], "relaxed_in": "r²SCAN+rVV10", "starting_structure": "a calculated one from the Alexandria database"}, "ground_state": {"method": "r²SCAN+rVV10", "program": "dft", "energy_above_hull_meV_per_atom": 48, "magnetic_order": "antiferromagnetic", "kind_of_order_is_decided_in_this_method": false}, "notes_on_the_results": {"notes": ["In 10²¹ V/m², Vzz comes out as +4.55 (asymmetry 0.01) at Pa. That isn't given as a value, since the f shell may be partly filled, and this calculation can't be relied on for which of its orbitals are filled.", "Among the atoms of In, Vzz lies along 3 different directions.", "By Löwdin's projections, In's p orbital along the axis of Vzz holds 0.35 electrons, and the two across it 0.30 each on average. These counts move charge from anions to cations, so they compare only between sites with like neighbours, and to about 0.03 electron. In our tests an imbalance of under 0.2 electron followed the gradient poorly.", "The remaining notes are on the crystal's structure and ground state.", "The ground state's moments on protactinium are the spins alone, without the orbital moments that spin–orbit coupling brings. The real moments on protactinium, and their order, may be quite different, or they may vanish.", "The magnetic order is undecided, since the lowest states are too close to rank with confidence. The spins lie 8.2 Å or more apart and hardly couple, so they would be paramagnetic at all but the lowest temperatures.", "The gap depends on the order: in r²SCAN+rVV10 and on the same k-points, another state, with a net moment of 1.0 μB per formula unit, has a gap that is 0.08 eV narrower.", "The ground state's band edges weren't searched for again with spin–orbit coupling, so its gap with that may be too wide."]}, "run_times": {"this_property": ["r²SCAN+rVV10 single point with electric field gradients (30 atoms, 64 k-points, spin-polarised): 96 s on 16 vCPUs (AMD EPYC).", "r²SCAN+rVV10 single point (30 atoms, 64 k-points, spin-polarised): 2.4 min on 16 vCPUs (Intel Xeon).", "Together these used 63 vCPU-minutes."]}}